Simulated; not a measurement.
{"formula": "YbMgSi", "space_group": "Pnma", "property": "relaxed structure and formation energy", "method": {"name": "r²SCAN", "program": "dft", "known_error": "On alloys and other crystals with few anions or none in our tests, it missed measured formation enthalpies by 0.05 eV per atom and volumes by 1.5% on average."}, "notes": ["A learned potential took the relaxation's first steps, and DFT finished it. No distortion of lower symmetry was looked for, except any that an order of spins or orbitals brings, so the crystal may be unstable against one.", "The hull is built from a list of measured and predicted phases of these elements, in the same method. Most of those were relaxed by a learned potential and then loosely by DFT, which in a few left the potential's cell as it was.", "The states at the Fermi level are averaged over about 0.1 eV.", "The formation energy is relative to fcc Yb, hcp Mg and diamond Si.", "A real form can lie above another if it is made at high pressure or temperature. DFT can also misrank two forms, as r²SCAN puts rutile above anatase, and hcp Co above bcc.", "r²SCAN binds trivalent Yb too weakly, by about 0.6 eV for each Yb atom beyond its usual error, and divalent YbCl₂ by 0.4, in our tests against measurement. It also puts Yb's filled 4f levels too high, which narrows the gap of a compound of divalent Yb or closes it."], "values": {"formation_energy_eV_per_atom": -0.53, "energy_above_hull_meV_per_atom": 13, "cohesive_energy_eV_per_atom": 3.33, "band_gap_eV": 0.0, "states_at_fermi_level_per_eV_per_atom": 0.74, "unenhanced_sommerfeld_coefficient_mJ_per_K2_per_mol_of_atoms": 1.74, "density_g_per_cm3": 5.73, "volume_Å3_per_atom": 21.77, "magnetic_order": "none", "list_of_orders": [{"order": "no moments", "energy_meV_per_magnetic_atom": -0.5}, {"order": "parallel spins", "energy_meV_per_magnetic_atom": 0}], "formation_energy_with_spin_orbit_eV_per_atom": -0.535, "band_gap_with_spin_orbit_eV": 0.0, "states_at_fermi_level_with_spin_orbit_per_eV_per_atom": null, "dimensions_of_bonding": 3, "is_polar": false, "nearest_neighbours_Å": {"Mg–Si": 2.71, "Yb–Si": 3.02}, "neighbours": {"Yb": "5 Si (1 at 3.02, 2 at 3.04 and 2 at 3.15 Å), 6 Mg at 3.27 to 3.40 Å and 4 Yb (2 at 3.73 and 2 at 3.79 Å)", "Mg": "4 Si (2 at 2.71, 1 at 2.80 and 1 at 2.81 Å), 2 Mg at 3.19 Å and 6 Yb at 3.27 to 3.40 Å", "Si": "4 Mg (2 at 2.71, 1 at 2.80 and 1 at 2.81 Å) and 5 Yb (1 at 3.02, 2 at 3.04 and 2 at 3.15 Å)"}, "lowest_mixture_of_other_formulas": [{"formula": "Yb2MgSi2", "space_group": "P4/mbm", "share_of_atoms": 0.833, "formation_energy_eV_per_atom": -0.601, "structure_is_from": "the Materials Project"}, {"formula": "Mg", "share_of_atoms": 0.167}], "energy_above_that_mixture_meV_per_atom": -28}, "structure": {"cell": {"a": 7.237, "b": 4.336, "c": 8.324}, "sites": [["Yb", "4c", 0.0228, 0.25, 0.1814], ["Mg", "4c", 0.1449, 0.25, 0.5624], ["Si", "4c", 0.2626, 0.25, 0.8838]], "relaxed_in": "r²SCAN", "before_relaxation": {"source": "a calculated one from the Materials Project", "space_group": "Pnma", "cell": {"a": 7.449, "b": 4.416, "c": 8.255}, "sites": [["Yb", "4c", 0.0186, 0.25, 0.1809], ["Mg", "4c", 0.1448, 0.25, 0.5645], ["Si", "4c", 0.2701, 0.25, 0.8853]]}}, "notes_on_the_results": {"notes": ["The values with spin–orbit coupling rest on a further run, with no atom moved. All the others leave it out. The states vary steeply with energy near the Fermi level, so their average can be far from the density at that level itself.", "The crystal lies 13 meV per atom above another structure of this formula, one built by analogy in space group P-62m. That structure has a formation energy of −0.543 eV per atom and 21.6 Å³ per atom, and is listed with 9 atoms in its primitive cell. On its own mesh of k-points, that structure's gap is zero in r²SCAN.", "The relaxed crystal is itself among the listed phases, one from the Materials Project, and the Materials Project or the COD lists a sample in its space group.", "This is the lowest state found from seven collinear starts. The list's distances and energies, per Yb, are from rougher runs with fewer k-points, on the structure relaxed from parallel spins. With the full k-points, and relaxed only where that promised a gain, this state lies 0.3 meV per Yb below parallel spins. Relaxing this order promised next to no gain, so its structure is the one to which the parallel start relaxed."]}, "run_times": {"relaxation_and_ground_state": ["r²SCAN single point, 7 runs (12 atoms): from 26 s (144 k-points, light settings) to 10 min (144 k-points, spin-polarised, light settings) on 4 vCPUs (AMD EPYC), summing to 19 min.", "r²SCAN single point, 4 runs (spin-polarised): from 66 s (12 atoms, 320 k-points) to 2.3 min (12 atoms, 144 k-points, light settings) on 16 vCPUs (AMD EPYC), summing to 5.9 min.", "r²SCAN relaxation (12 atoms, 144 k-points, spin-polarised, 6 steps): 2.5 min on 16 vCPUs (AMD EPYC).", "r²SCAN single point with band energies (12 atoms, 168 k-points, bands at 170 k-points): 14 s on 16 vCPUs (AMD EPYC).", "r²SCAN single point with density of states (12 atoms, 72 k-points, 576-point k-mesh for the density of states): 9 s on 16 vCPUs (AMD EPYC).", "r²SCAN+SOC single point with density of states (12 atoms, 72 k-points, 576-point k-mesh for the density of states): 2.6 min on 16 vCPUs (AMD EPYC).", "Together these used 4.3 vCPU-hours."]}}